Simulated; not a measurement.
{"formula": "ScInSnF6", "space_group": "P3m1", "property": "orbital make-up of the electronic states", "method": {"name": "r²SCAN+rVV10, with Löwdin's projections of the states", "program": "our DFT code", "known_error": "In our tests on 61 crystals, our DFT code and VASP agreed within 0.05 eV on a centre and 1 point on a share nine times in ten, but another choice of orbitals often changes a share by 10 to 60% of itself, and typically moves a centre by 0.1 eV, or by 0.3 for an early metal's d and 0.7 for a metal's p."}, "notes": ["Our DFT code projects the states on free atoms' orbitals, made orthogonal by Löwdin's method, and our own script averages over energy, so counts and shares are approximate.", "A shell's centre is the mean energy of the middle 80% of its filled states, over all its element's atoms, and its marks are the means around their 10% and 90% points. Its count includes its share of the bonds, so a formally empty shell has one too.", "What a shell has below the lowest energy that is counted, as in the 2s bands of N, O and F, is left out, so its count can be short.", "Energies are from the valence-band top, and states are counted down to −12 eV, or −17 for In 5s and Sn 5s. A shell may have gaps between its marks, so its centre is a mean and needn't be a level. Weight in a distant band can pull a mark far out, and the centre too.", "The shares of the highest filled and the lowest empty state are means over any states that are degenerate with them. Those within 0.3 eV can differ, since a flatter band nearby can outweigh that state.", "The rest of the states lies in shells that aren't named, such as most elements' outer s, or in no orbital, as between the atoms. Most metals' empty p shells aren't projected on, so their neighbours' counts and shares take in part of that weight.", "The d shell of Sc is wide enough to take in part of the neighbours' states, so its weight in the filled states can be too high.", "These states are calculated without spin–orbit coupling, which would split In 5p and Sn 5p.", "The remaining notes are on the crystal's structure and ground state.", "The gap of a halide in r²SCAN+rVV10 is typically 25 to 35% too narrow, by our tests.", "With spin–orbit coupling a gap in r²SCAN+rVV10 is usually too narrow, so it needn't be nearer the real one than the gap without."], "structure": {"cell": {"a": 5.982, "c": 4.807}, "sites": [["Sc", "1a", 0, 0, 0], ["In", "1b", "1/3", "2/3", 0.4443], ["Sn", "1c", "2/3", "1/3", 0.9313], ["F", "3d", 0.1602, 0.8398, 0.7777], ["F", "3d", 0.8257, 0.1743, 0.2154]], "relaxed_in": "r²SCAN+rVV10", "starting_structure": "a calculated one from the Alexandria database"}, "values": {"filled_shells": {"Sc 3d": {"electrons_per_atom": 1.0, "centre_eV": -5.35, "lower_mark_eV": -6.3, "upper_mark_eV": -3.7}, "In 5s": {"electrons_per_atom": 1.8, "centre_eV": -0.91, "lower_mark_eV": -5.9, "upper_mark_eV": -0.1}, "In 5p": {"electrons_per_atom": 0.5, "centre_eV": -3.97, "lower_mark_eV": -5.9, "upper_mark_eV": -0.2}, "Sn 5s": {"electrons_per_atom": 1.7, "centre_eV": -4.19, "lower_mark_eV": -7.8, "upper_mark_eV": -1.6}, "Sn 5p": {"electrons_per_atom": 0.8, "centre_eV": -4.4, "lower_mark_eV": -6.0, "upper_mark_eV": -1.4}, "F 2p": {"electrons_per_atom": 5.6, "centre_eV": -4.71, "lower_mark_eV": -6.1, "upper_mark_eV": -3.5}}, "shares_within_0.3_eV_of_the_valence_band_top_percent": {"In 5s": 70, "F 2p": 16, "In 5p": 6, "Sn 5p": 2, "Sc 3d": 2, "Sn 5s": 1, "the rest": 3}, "shares_within_0.3_eV_of_the_conduction_band_bottom_percent": {"Sn 5p": 44, "Sc 3d": 22, "In 5p": 17, "F 2p": 5, "In 5s": 1, "the rest": 11}, "shares_of_the_highest_filled_state_percent": {"In 5s": 75, "F 2p": 15, "In 5p": 5, "Sc 3d": 3, "the rest": 1}, "shares_of_the_lowest_empty_state_percent": {"Sn 5p": 51, "In 5p": 26, "F 2p": 7, "Sc 3d": 1, "the rest": 16}}, "ground_state": {"method": "r²SCAN+rVV10", "program": "our DFT code", "energy_above_hull_meV_per_atom": 104, "magnetic_order": "none"}, "notes_on_the_results": {"notes": ["The remaining notes are on the crystal's structure and ground state.", "The crystal's relaxation began in space group P3 with 9 atoms in the primitive cell, and ended within 0.03 Å of the higher symmetry of space group P3m1."]}, "run_times": {"this_property": ["Our DFT code, r²SCAN+rVV10 single point with density of states (9 atoms, 5×5×5 k-mesh, 1,452-point k-mesh for the density of states): 22 s on 16 vCPUs (AMD EPYC)."]}}